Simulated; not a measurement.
{"formula": "SrCuSb", "space_group": "P6_3/mmc", "property": "shifts of the vibrations at Γ with pressure", "method": {"name": "harmonic modes at Γ, from force constants by displacements in r²SCAN+rVV10, in cells with 1% less and more volume, with the shape and atoms relaxed", "program": "The DFT code, with our own scripts for the modes and their slopes", "known_error": "In our tests on 14 insulators without moments, half of 62 measured slopes, all under 10 cm⁻¹ per GPa, were met within 0.4, and nine in ten within 1.1."}, "notes": ["A Grüneisen parameter is −d ln ν/d ln V, and a slope is that times the frequency over the bulk modulus, both at zero pressure and 0 K.", "In our tests, two codes' Grüneisen parameters differed by up to 0.15 for lines above 170 cm⁻¹, and mostly by up to 0.4 for those from 90 to 150, and none under 90 was compared. For a line near 90 cm⁻¹ that pressure softens fast, they were −5.9 and −4.4.", "Polar modes are taken at their transverse frequencies.", "In our tests on 20 non-magnetic metals in r²SCAN, 1.5 times the k-points along each axis changed the highest line's Grüneisen parameter by 3% or less in 18, and by 10 and 14% in the other two.", "The k-points can move a metal's low modes far: in our tests a denser mesh raised one by half in one metal, and made a large imaginary one real in another.", "The values leave out spin–orbit coupling."], "caution": "The crystal's structure or ground state is in some doubt; see the notes after the results.", "values": {"highest_mode_slope_cm-1_per_GPa": 5.8, "highest_mode_gruneisen_parameter": 1.65, "least_gruneisen_parameter_of_modes_from_50_cm-1": -0.5, "modes": [{"frequency_cm-1": 68, "symmetry": "E2g", "allowed_in": "Raman", "gruneisen_parameter": 2.1, "slope_cm-1_per_GPa": 2.7, "kinetic_energy_and_motion": "Sb 61%, Cu 39%"}, {"frequency_cm-1": 86, "symmetry": "B1g", "allowed_in": "neither Raman nor infrared", "gruneisen_parameter": 0.9, "slope_cm-1_per_GPa": 1.5, "kinetic_energy_and_motion": "Cu 84%, Sb 16%"}, {"frequency_cm-1": 86, "symmetry": "A2u", "allowed_in": "infrared", "gruneisen_parameter": -0.5, "slope_cm-1_per_GPa": -0.7, "kinetic_energy_and_motion": "Cu 72%, Sb 26%"}, {"frequency_cm-1": 96, "symmetry": "E2u", "allowed_in": "neither Raman nor infrared", "gruneisen_parameter": 2.1, "slope_cm-1_per_GPa": 3.8, "kinetic_energy_and_motion": "Sr 100%"}, {"frequency_cm-1": 106, "symmetry": "B1g", "allowed_in": "neither Raman nor infrared", "gruneisen_parameter": 0.5, "slope_cm-1_per_GPa": 0.9, "kinetic_energy_and_motion": "Sb 84%, Cu 16%"}, {"frequency_cm-1": 115, "symmetry": "E1u", "allowed_in": "infrared", "gruneisen_parameter": 2.1, "slope_cm-1_per_GPa": 4.6, "kinetic_energy_and_motion": "Sr 67%, Cu 17%, Sb 16%"}, {"frequency_cm-1": 128, "symmetry": "A2u", "allowed_in": "infrared", "gruneisen_parameter": 2.1, "slope_cm-1_per_GPa": 5.1, "kinetic_energy_and_motion": "Sr 67%, Sb 29%"}, {"frequency_cm-1": 157, "symmetry": "B2u", "allowed_in": "neither Raman nor infrared", "gruneisen_parameter": 1.3, "slope_cm-1_per_GPa": 3.9, "kinetic_energy_and_motion": "Sr 100%"}, {"frequency_cm-1": 188, "symmetry": "E2g", "allowed_in": "Raman", "gruneisen_parameter": 1.66, "slope_cm-1_per_GPa": 5.8, "kinetic_energy_and_motion": "Cu 61%, Sb 39%; stretches Cu–Sb"}, {"frequency_cm-1": 188, "symmetry": "E1u", "allowed_in": "infrared", "gruneisen_parameter": 1.65, "slope_cm-1_per_GPa": 5.8, "kinetic_energy_and_motion": "Cu 60%, Sb 39%; stretches Cu–Sb"}], "bulk_modulus_GPa": 53, "percent_change_of_axes_for_1_percent_of_volume": {"a": 0.23, "c": 0.55}}, "structure": {"cell": {"a": 4.494, "c": 8.806}, "sites": [["Sr", "2a", 0, 0, 0], ["Cu", "2c", "1/3", "2/3", 0.25], ["Sb", "2d", "1/3", "2/3", 0.75]], "relaxed_in": "r²SCAN+rVV10", "starting_structure": "a calculated one from the Materials Project"}, "ground_state": {"method": "r²SCAN+rVV10", "program": "dft", "energy_above_hull_meV_per_atom": 0, "magnetic_order": "none"}, "notes_on_the_results": {"notes": ["A separate calculation of its harmonic spectrum, by frozen waves, found no imaginary mode at its own wavevectors.", "The remaining notes are on the crystal's structure and ground state.", "In r²SCAN+rVV10, a gap as narrow as this crystal's is often half the real one, or less.", "Spin–orbit coupling takes the ground state's density of states at the Fermi level from 0.00 to 0.09 per eV per atom."]}, "run_times": {"this_property": ["r²SCAN+rVV10 relaxation in a fixed cell, 5 runs (6 atoms, 405 k-points, 1 step): 4 to 7 s each on 16 vCPUs (AMD EPYC), summing to 26 s.", "r²SCAN+rVV10 finite-difference Γ-point phonons with their ground state, 3 runs (6 atoms, 726 k-points): 97 s to 2.0 min each on 16 vCPUs (AMD EPYC), summing to 5.4 min.", "Together these used 94 vCPU-minutes."]}}